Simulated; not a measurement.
{"formula": "Gd(SeO3)Cl", "space_group": "Pnma", "property": "magnetic ground state among collinear orders", "method": {"name": "r²SCAN", "program": "dft", "known_error": "On compounds whose moments are Gd's in our tests, it told rightly whether a magnet has a net moment or is an antiferromagnet in 74 of 88, and gave a net moment to 14 of the 68 antiferromagnets. Its competing phases and elements may have used one too. Put on one zero, their energies agreed within 0.13 meV per atom in nine of ten, but about one magnetic run in fifty ended in another state."}, "notes": ["The moments are spins alone, and a site's is that within a sphere whose radius is about 0.4 of its atom's shortest bond.", "The gap in r²SCAN is typically 20 to 30% too narrow, by our tests."], "caution": "Some of these results are doubtful; see the notes after them.", "values": {"magnetic_order": "antiferromagnetic", "kind_of_order_is_decided_in_this_method": false, "net_moment_μB_per_formula_unit": 0.0, "site_moments_μB": {"Gd": [6.85, -6.85]}, "list_of_orders": [{"order": "the ground state's order (spins opposed in none of the Gd–Gd pairs at 3.92 Å, all at 5.25 Å and all at 6.32 Å)", "energy_meV_per_magnetic_atom": -0.1}, {"order": "spins opposed in half of the Gd–Gd pairs at 3.92 Å, all at 5.25 Å and none at 6.32 Å", "energy_meV_per_magnetic_atom": -0.1}, {"order": "spins opposed in half of the Gd–Gd pairs at 3.92 Å, all at 5.25 Å and all at 6.32 Å", "energy_meV_per_magnetic_atom": -0.1}, {"order": "spins opposed in none of the Gd–Gd pairs at 3.92 Å, half at 5.25 Å and half at 6.32 Å", "energy_meV_per_magnetic_atom": -0.1}, {"order": "parallel spins", "energy_meV_per_magnetic_atom": 0}]}, "structure": {"cell": {"a": 7.345, "b": 7.043, "c": 8.9}, "sites": [["Gd", "4c", 0.1072, 0.25, 0.0389], ["Se", "4c", 0.2122, 0.25, 0.6318], ["Cl", "4c", 0.4416, 0.25, 0.1828], ["O", "4c", 0.2514, 0.25, 0.817], ["O", "8d", 0.1425, 0.5745, 0.0693]], "relaxed_in": "r²SCAN", "starting_structure": "a calculated one from the Materials Project"}, "ground_state": {"method": "r²SCAN", "program": "dft", "energy_above_hull_meV_per_atom": 0}, "notes_on_the_results": {"notes": ["By their coarse meshes of k-points, the list's energies can be several meV off.", "The lowest orders that were compared lie within 1 meV per magnetic atom of each other, so in this method the crystal would order only below about 10 K, if at all, unless other pairs of spins couple more strongly.", "The magnetic order is undecided, since the lowest states are too close to rank with confidence. One of them has a net moment of 3.5 μB per formula unit, and the values are for another. Spins are parallel out to 3.92 Å, and opposed in all of the Gd–Gd pairs at 5.25 Å and in all at 6.05 Å. The spins form (100) layers 1.6 to 2.1 Å apart, two up and two down. The pairs that Cl bridges at over 140° are Gd–Cl–Gd at 5.25 Å (144°), all opposed.", "This is the lowest state found from 14 collinear starts. The list's distances and energies, per Gd, are from rougher runs with fewer k-points, on the structure relaxed from parallel spins. With the full k-points, and relaxed only where that promised a gain, this state lies 0.1 meV per Gd below parallel spins. Relaxing this order promised next to no gain, so its structure is the one to which the parallel start relaxed. In the rougher runs, an opposed order at +0.1 meV per Gd has a gap in r²SCAN that is 0.07 eV wider than parallel spins'. The list leaves out further states, from −0.1 up."]}}